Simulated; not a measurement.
{"formula": "Sc2Co2In", "space_group": "Cmmm", "property": "optical response and colour of a metal", "method": {"name": "r²SCAN", "program": "dft", "known_error": "In our tests on 21 metals, its reflectance near 633 nm missed the measured one by 4 percentage points in the median, but by 19 to 28 in copper, TiN and AuAl₂, and in an earlier test by 38 in VN."}, "notes": ["The spectrum is that of independent particles, without local fields or spin–orbit coupling. The free electrons' damping isn't calculated, but taken as 0.1 eV. The transitions between bands are smeared by 0.1 eV, and their lifetimes, which would smooth peaks and dips, are left out.", "A reflectance is a flat surface's at normal incidence, and the colour is that of its mirror reflection in daylight. They and ε are means over polarisations. The film is free-standing and has that mean ε, and the sunlight is AM1.5G. The sphere is far smaller than the wavelength, and a value for a range is a mean over photon energy.", "These are the figures of the magnetic order that is given, and can change much with that order. The plasma energy and colour can be far off if the moments are false.", "The lowest plasmon is taken as the first energy at which ε₁ rises through zero with an ε₂ under 2, or under 5 if that zero is sharp. The strongest peak of energy loss can lie far higher. Over 8 eV ε₁ often grazes zero, so the plasmon can be many eV wide, and another zero could have counted. Its energy hasn't been tested against measurement.", "The remaining notes are on the crystal's structure and ground state.", "r²SCAN puts the magnetic metals Cr, Fe and Co too low in energy beside many of their compounds, so one that has been made can seem unstable, most of all where that element is among its competing phases.", "r²SCAN can give a metal moments that are too large, or that the real one lacks, and can choose the wrong order."], "structure": {"cell": {"a": 3.659, "b": 14.052, "c": 3.428}, "sites": [["Sc", "4i", 0, 0.1373, 0], ["Co", "4j", 0, 0.3007, 0.5], ["In", "2c", 0.5, 0, 0.5]], "relaxed_in": "r²SCAN", "starting_structure": "a calculated one from the Alexandria database"}, "values": {"unscreened_plasma_energy_of_free_electrons_eV": 4.19, "least_unscreened_plasma_energy_over_polarisations_eV": 2.66, "polarisation_of_plasmon_and_onset": "along a", "lowest_plasmon_eV": 13.36, "interband_onset_eV": null, "reflectance_percent": {"450 nm": 50, "550 nm": 50, "633 nm": 50, "650 nm": 51}, "permittivity_at_633_nm": {"ε1": 1.5, "ε2": 17}, "interband_ε2": {"0.5 eV": 50, "0.75 eV": 31, "1 eV": 23, "1.25 eV": 21, "1.5 eV": 20, "2 eV": 17, "3 eV": 16, "5 eV": 7.8}, "colour_CIELAB": {"L*": 76, "a*": 0, "b*": -1, "C*": 1}, "sunlight_absorbed_by_an_opaque_piece_percent": 45, "daylight_through_a_10_nm_film_percent": 25, "width_of_hyperbolic_range_eV": 0.0, "absorption_of_a_small_sphere_in_water_um2_per_um3": {"400 to 700 nm": 14, "700 to 1350 nm": 6.1}, "mean_interband_ε2_from_800_to_2500_nm": 27}, "ground_state": {"method": "r²SCAN", "program": "dft", "energy_above_hull_meV_per_atom": 52, "magnetic_order": "ferromagnetic"}, "notes_on_the_results": {"notes": ["The free electrons' plasma energy is 4.19 eV (4.9 along a, 2.7 along b and 4.7 along c). The plasmon is given for light polarised along a, where the crystal conducts best. That polarisation's ε₁ first rises through zero at 1.19 eV, but with an ε₂ of 23 that is too damped to count as a plasmon. The lowest zero that is sharp, or has little loss, is the plasmon at 13.36 eV.", "For light polarised along a, the ε₂ of the transitions between bands is already over 1 at 0.3 eV, the lowest energy that is looked at, so no onset is given. A clear window, in which it stays under 1 just above the plasmon, is looked for only where the plasmon lies under 5 eV.", "At 633 nm, by axis, ε is 1.5 + 20i along a, 3.4 + 17i along b and −0.34 + 15i along c. Depending on the polarisation, it reflects 52% along a, 48% along b and 49% along c, a contrast of 4 points.", "The absorption of a small sphere of it in water has no strong, clear peak between 0.5 and 5 eV, but rises to 69 μm² per μm³ by 5 eV. The sphere's plasmon needs ε₁ near −3.5 and a small ε₂.", "From 0.62 eV to 1.99 eV, ε₁ is negative for one polarisation and positive for another, and that is the widest of several such stretches. But to count as hyperbolic it has to be larger in size than ε₂ in both, and no such range is 0.05 eV wide. Within that stretch it comes nearest at 1.01 eV, where ε is −8.8 + 22i along a, 10 + 25i along b and −19 + 27i along c."]}, "run_times": {"this_property": ["r²SCAN single point with independent-particle optics (5 atoms, 1,024 k-points, 256-point k-mesh for the optics, 84 bands, k·p interpolation between the k-points, spin-polarised): 1.8 min on 4 vCPUs (AMD EPYC)."]}}